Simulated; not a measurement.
{"formula": "Rb2KHg3F12", "space_group": "P-1", "property": "Bader charges", "method": {"name": "r²SCAN, with Bader's analysis of the density", "program": "our DFT code", "known_error": "In our tests on over 100 crystals, our DFT code's and VASP's mean charges of an element differed by 0.01 e in the median, and by about 0.3 e at most, in perchlorates, where our DFT code's match a calculation with all the electrons."}, "notes": ["A Bader charge is not an oxidation state: in a salt it's usually smaller, and in an alloy it also counts how the atoms share the space.", "Our own script averages the atoms' charges, and gives any maximum of the density on a bond between two like atoms of a non-metal or metalloid to those atoms.", "The values leave out spin–orbit coupling.", "The remaining notes are on the crystal's structure and ground state.", "r²SCAN can choose the wrong magnetic order, or give one to a crystal that really has none."], "caution": "The crystal's structure or ground state is in some doubt; see the notes after the results.", "structure": {"cell": {"a": 7.449, "b": 7.688, "c": 7.901, "alpha": 62.97, "beta": 88.39, "gamma": 61.37}, "sites": [["Rb", "2i", 0.3857, 0.2922, 0.5547], ["K", "1a", 0, 0, 0], ["Hg", "1b", 0, 0, 0.5], ["Hg", "1c", 0, 0.5, 0], ["Hg", "1e", 0.5, 0.5, 0], ["F", "2i", 0.073, 0.3627, 0.8223], ["F", "2i", 0.1076, 0.724, 0.8524], ["F", "2i", 0.1636, 0.7748, 0.4012], ["F", "2i", 0.2481, 0.0465, 0.4947], ["F", "2i", 0.3913, 0.2843, 0.1586], ["F", "2i", 0.415, 0.6388, 0.1777]], "relaxed_in": "r²SCAN", "starting_structure": "a calculated one from the Alexandria database"}, "values": {"mean_charges_e": {"Rb": 0.94, "K": 0.91, "Hg": 1.59, "F": -0.63}, "mean_basin_volumes_Å3": {"Rb": 27.2, "K": 19.5, "Hg": 17.0, "F": 16.5}}, "ground_state": {"method": "r²SCAN", "program": "our DFT code", "energy_above_hull_meV_per_atom": 22, "magnetic_order": "ferrimagnetic", "kind_of_order_is_decided_in_this_method": false}, "notes_on_the_results": {"notes": ["The basins leave out 6% of the cell, where the density is under 0.001 electrons per bohr³.", "The remaining notes are on the crystal's structure and ground state.", "The crystal's relaxation moved far from the starting structure.", "The crystal's relaxation began in space group R-3m with 18 atoms in the primitive cell, and didn't keep that symmetry.", "The magnetic order is undecided, since the lowest states are too close to rank with confidence.", "In r²SCAN, a gap as narrow as this crystal's is often half the real one, or less."]}, "run_times": {"this_property": ["Our DFT code, r²SCAN single point with Bader charges (18 atoms, 120 k-points, spin-polarised): 7.8 min on 4 vCPUs (Intel Xeon)."]}}